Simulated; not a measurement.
{"formula": "Pd7Ge2Sb", "space_group": "I4/mmm", "property": "relaxed structure and formation energy", "method": {"name": "r²SCAN", "program": "dft", "known_error": "On alloys and other crystals with few anions or none in our tests, it missed measured formation enthalpies by 0.05 eV per atom and volumes by 1.5% on average. Its competing phases and elements may have used any of our builds. Put on one zero, their energies agreed within 0.13 meV per atom in nine of ten, but about one magnetic run in fifty ended in another state."}, "notes": ["A learned potential took the relaxation's first steps, and DFT finished it. No distortion of lower symmetry was looked for, except any that an order of spins or orbitals brings, so the crystal may be unstable against one.", "The values with spin–orbit coupling rest on a further run, with no atom moved. All the others leave it out.", "The hull is built from a list of measured and predicted phases of these elements, in the same method. Most of those were relaxed by a learned potential and then loosely by DFT, which in a few left the potential's cell as it was.", "In our tests the cohesive energies of 22 transition metals missed by 0.4 eV per atom on average, and a compound carries its elements' errors in proportion.", "The states at the Fermi level are averaged over about 0.1 eV.", "A label such as Pd1 counts that element's sites, in the structure's order.", "The formation energy is relative to fcc Pd (ferromagnetic in r²SCAN, unlike the real metal; the moments lower that metal by about 10 meV per Pd atom), diamond Ge and rhombohedral Sb.", "Our list of phases has no other structure of this formula, so none was compared."], "structure": {"cell": {"a": 4.028, "c": 20.092}, "sites": [["Pd", "2a", 0, 0, 0], ["Pd", "4d", 0, 0.5, 0.25], ["Pd", "8g", 0, 0.5, 0.1019], ["Ge", "4e", 0, 0, 0.1742], ["Sb", "2b", 0, 0, 0.5]], "relaxed_in": "r²SCAN", "before_relaxation": {"source": "a calculated one from the Alexandria database", "space_group": "I4/mmm", "cell": {"a": 4.064, "c": 20.272}, "sites": [["Pd", "2a", 0, 0, 0], ["Pd", "4d", 0, 0.5, 0.25], ["Pd", "8g", 0, 0.5, 0.1015], ["Ge", "4e", 0, 0, 0.1739], ["Sb", "2b", 0, 0, 0.5]]}}, "values": {"formation_energy_eV_per_atom": -0.45, "energy_above_hull_meV_per_atom": 35, "cohesive_energy_eV_per_atom": 4.35, "band_gap_eV": 0.0, "states_at_fermi_level_per_eV_per_atom": 0.37, "unenhanced_sommerfeld_coefficient_mJ_per_K2_per_mol_of_atoms": 0.86, "density_g_per_cm3": 10.31, "volume_Å3_per_atom": 16.3, "magnetic_order": "none", "formation_energy_with_spin_orbit_eV_per_atom": -0.444, "band_gap_with_spin_orbit_eV": 0.0, "states_at_fermi_level_with_spin_orbit_per_eV_per_atom": 0.37, "dimensions_of_bonding": 3, "is_polar": false, "nearest_neighbours_Å": {"Pd–Ge": 2.48, "Pd–Sb": 2.85}, "neighbours": {"Pd1": "4 Sb at 2.85 Å and 8 Pd at 2.87 Å [cuboctahedron]", "Pd2": "4 Ge at 2.52 Å and 6 Pd (4 at 2.85 and 2 at 2.98 Å)", "Pd3": "2 Ge at 2.48 Å (108° apart), 7 Pd (4 at 2.85, 2 at 2.87 and 1 at 2.98 Å) and 2 Sb at 2.87 Å", "Ge": "8 Pd (4 at 2.48 and 4 at 2.52 Å) [cube]", "Sb": "12 Pd (4 at 2.85 and 8 at 2.87 Å) [cuboctahedron]"}, "lowest_mixture_of_other_formulas": [{"formula": "Pd2Ge", "space_group": "P-62m", "share_of_atoms": 0.531, "formation_energy_eV_per_atom": -0.522, "structure_is_from": "the Materials Project"}, {"formula": "Pd20Sb7", "space_group": "R-3", "share_of_atoms": 0.386, "formation_energy_eV_per_atom": -0.439, "structure_is_from": "the Materials Project"}, {"formula": "Pd21Ge8", "space_group": "I4_1/a", "share_of_atoms": 0.083, "formation_energy_eV_per_atom": -0.468, "structure_is_from": "the Materials Project"}], "energy_above_that_mixture_meV_per_atom": 35}, "notes_on_the_results": {"notes": ["No lower state came from starting with parallel spins."]}, "run_times": {"relaxation_and_ground_state": ["The learned potential PET-MAD, first guess at the structure, which DFT may not use (10 atoms): 12 s on 4 vCPUs (AMD EPYC).", "r²SCAN single point, 5 runs (10 atoms): from 14 s (243 k-points, light settings) to 28 s (576 k-points) on 4 vCPUs (Intel Xeon), summing to 1.8 min.", "r²SCAN relaxation (10 atoms, 243 k-points, 4 steps): 31 s on 4 vCPUs (Intel Xeon).", "r²SCAN relaxation (10 atoms, 576 k-points, 4 steps): 11 s on 16 vCPUs (AMD EPYC).", "r²SCAN single point with band energies (10 atoms, 288 k-points, bands at 157 k-points): 8 s on 16 vCPUs (AMD EPYC).", "r²SCAN single point with density of states (10 atoms, 147 k-points, 1,176-point k-mesh for the density of states): 36 s on 4 vCPUs (Intel Xeon).", "r²SCAN+SOC single point with density of states (10 atoms, 147 k-points, 1,176-point k-mesh for the density of states): 22 s on 16 vCPUs (AMD EPYC).", "Together these used 23 vCPU-minutes."]}}